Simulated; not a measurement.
{"formula": "FePt6Al", "space_group": "P4/mmm", "property": "altermagnetism and spin splitting", "method": {"name": "r²SCAN", "program": "dft", "known_error": "Its classing of a given order agreed with a second analysis for all 137 antiferromagnets in our tests, so it is as sure as the calculated order and structure."}, "notes": ["In the calculated order, spins are opposed in half of the Fe–Fe pairs at 3.88 Å and in all at 5.49 Å. The real crystal's pattern can be another.", "The values leave out spin–orbit coupling.", "The remaining notes are on the crystal's structure and ground state.", "r²SCAN puts the magnetic metals Cr, Fe and Co too low in energy beside many of their compounds, so one that has been made can seem unstable, most of all where that element is among its competing phases.", "r²SCAN can give a metal moments that are too large, or that the real one lacks, and can choose the wrong order."], "values": {"is_altermagnet": false, "largest_spin_moment_within_a_sphere_μB": 3.62}, "structure": {"cell": {"a": 3.885, "c": 7.785}, "sites": [["Fe", "1a", 0, 0, 0], ["Pt", "1c", 0.5, 0.5, 0], ["Pt", "1d", 0.5, 0.5, 0.5], ["Pt", "4i", 0, 0.5, 0.2498], ["Al", "1b", 0, 0, 0.5]], "relaxed_in": "r²SCAN", "starting_structure": "a calculated one from the Alexandria database"}, "ground_state": {"method": "r²SCAN", "program": "dft", "energy_above_hull_meV_per_atom": 8, "magnetic_order": "antiferromagnetic"}, "notes_on_the_results": {"notes": ["It isn't an altermagnet, since a translation takes one spin's atoms to the other's, which makes the two spins' bands the same at every k-point. None of the orders that were searched is one."]}}